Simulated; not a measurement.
{"series": "Ions by the loss of NMe2 from SiF₄₋ₙ(NMe2)ₙ, in the gas", "what_changes": "the number of F ligands that NMe2 replaces, n", "about": "These values are gathered from the members' own records, and the series may have further members that aren't given here. A pair of members is compared in the methods that have both. The methods disagree on it if two put it in opposite orders, each by more than any stated margin, and it's otherwise too close to tell if one is within that margin. Signs are counted likewise. A percentage is null where the mean size is within the margin. Agreement between methods doesn't show that they're right.", "quantities": [{"quantity": "the threshold at 0 K of dissociative attachment, with the electron on what is lost, in eV", "methods_and_checks": ["A threshold is the least energy that an electron has to bring for the parts at rest, with no barrier or resonance calculated, and a negative one means that the step gives out energy. Single points in PySCF, in a triple-zeta basis with diffuse functions (quadruple zeta for CCSD(T)), on ωB97X-D3(BJ) structures, with a shared spin–orbit shift and, unless the value is vertical, zero-point energy. A member may never have been made. Each ion has the lowest form that any start reached. Other isomers weren't searched for, and may lie lower. Thresholds of attachment aren't checked against measurements."], "members": [{"member": "e⁻ + SiF3(NMe2) → SiF3 + NMe2⁻", "ωB97M-V": 4.11, "PBE0-D3(BJ)": 3.91, "r²SCAN-D4": 3.77, "B2GP-PLYP-D3(BJ)": 4.04, "CCSD(T)": 4.09}, {"member": "e⁻ + SiF(NMe2)3 → SiF(NMe2)2 + NMe2⁻", "ωB97M-V": 3.96, "PBE0-D3(BJ)": 3.72, "r²SCAN-D4": 3.56, "B2GP-PLYP-D3(BJ)": 3.86}, {"member": "e⁻ + Si(NMe2)4 → Si(NMe2)3 + NMe2⁻", "ωB97M-V": 3.85, "PBE0-D3(BJ)": 3.59, "r²SCAN-D4": 3.4, "B2GP-PLYP-D3(BJ)": 3.74}], "agreement": {"margin": 0.05, "all methods": {"on_each_member's_sign": {"agree": 3, "disagree": 0}, "on_each_pair's_order": {"agree": 3, "disagree": 0}}, "PBE0-D3(BJ) against ωB97M-V": {"on_each_member's_sign": {"agree": 3, "disagree": 0}, "on_each_pair's_order": {"agree": 3, "disagree": 0}, "mean_difference": -0.233, "mean_absolute_difference_as_percent_of_the_mean_size": 5.9, "mean_absolute_difference_in_changes_between_members_as_percent_of_their_mean_size": 23.1}, "r²SCAN-D4 against ωB97M-V": {"on_each_member's_sign": {"agree": 3, "disagree": 0}, "on_each_pair's_order": {"agree": 3, "disagree": 0}, "mean_difference": -0.397, "mean_absolute_difference_as_percent_of_the_mean_size": 10.0, "mean_absolute_difference_in_changes_between_members_as_percent_of_their_mean_size": 42.3}, "B2GP-PLYP-D3(BJ) against ωB97M-V": {"on_each_member's_sign": {"agree": 3, "disagree": 0}, "on_each_pair's_order": {"agree": 3, "disagree": 0}, "mean_difference": -0.0933, "mean_absolute_difference_as_percent_of_the_mean_size": 2.3, "mean_absolute_difference_in_changes_between_members_as_percent_of_their_mean_size": 15.4}}}, {"quantity": "the threshold at 0 K of dissociative ionisation, in eV", "methods_and_checks": ["A threshold is the least energy that an electron has to bring for the parts at rest, with no barrier or resonance calculated, and a negative one means that the step gives out energy. Single points in PySCF, in a triple-zeta basis with diffuse functions (quadruple zeta for CCSD(T)), on ωB97X-D3(BJ) structures, with a shared spin–orbit shift and, unless the value is vertical, zero-point energy. A member may never have been made. Each ion has the lowest form that any start reached. Other isomers weren't searched for, and may lie lower. The check that follows covers only the members that are marked as within it. On 16 measured thresholds of dissociative ionisation (of halomethanes, three hydrides and three carbonyls), ωB97M-V is off by a mean of 0.25 eV (2.1%), which passes the limit of 3% that was set beforehand, as do its trends."], "members": [{"member": "e⁻ + SiF3(NMe2) → SiF3⁺ + NMe2 + 2 e⁻", "ωB97M-V": 13.58, "PBE0-D3(BJ)": 13.55, "r²SCAN-D4": 13.42, "B2GP-PLYP-D3(BJ)": 13.61, "CCSD(T)": 13.67}, {"member": "e⁻ + SiF(NMe2)3 → SiF(NMe2)2⁺ + NMe2 + 2 e⁻", "ωB97M-V": 10.16, "PBE0-D3(BJ)": 10.05, "r²SCAN-D4": 9.92, "B2GP-PLYP-D3(BJ)": 10.09}, {"member": "e⁻ + Si(NMe2)4 → Si(NMe2)3⁺ + NMe2 + 2 e⁻", "ωB97M-V": 9.09, "PBE0-D3(BJ)": 8.97, "r²SCAN-D4": 8.82, "B2GP-PLYP-D3(BJ)": 9.0}], "agreement": {"margin": 0.05, "all methods": {"on_each_member's_sign": {"agree": 3, "disagree": 0}, "on_each_pair's_order": {"agree": 3, "disagree": 0}}, "PBE0-D3(BJ) against ωB97M-V": {"on_each_member's_sign": {"agree": 3, "disagree": 0}, "on_each_pair's_order": {"agree": 3, "disagree": 0}, "mean_difference": -0.0867, "mean_absolute_difference_as_percent_of_the_mean_size": 0.8, "mean_absolute_difference_in_changes_between_members_as_percent_of_their_mean_size": 2.0}, "r²SCAN-D4 against ωB97M-V": {"on_each_member's_sign": {"agree": 3, "disagree": 0}, "on_each_pair's_order": {"agree": 3, "disagree": 0}, "mean_difference": -0.223, "mean_absolute_difference_as_percent_of_the_mean_size": 2.0, "mean_absolute_difference_in_changes_between_members_as_percent_of_their_mean_size": 2.4}, "B2GP-PLYP-D3(BJ) against ωB97M-V": {"on_each_member's_sign": {"agree": 3, "disagree": 0}, "on_each_pair's_order": {"agree": 3, "disagree": 0}, "mean_difference": -0.0433, "mean_absolute_difference_as_percent_of_the_mean_size": 0.6, "mean_absolute_difference_in_changes_between_members_as_percent_of_their_mean_size": 2.7}}}, {"quantity": "the threshold at 0 K of dissociative attachment, with the electron on what remains, in eV", "methods_and_checks": ["A threshold is the least energy that an electron has to bring for the parts at rest, with no barrier or resonance calculated, and a negative one means that the step gives out energy. Single points in PySCF, in a triple-zeta basis with diffuse functions (quadruple zeta for CCSD(T)), on ωB97X-D3(BJ) structures, with a shared spin–orbit shift and, unless the value is vertical, zero-point energy. A member may never have been made. Each ion has the lowest form that any start reached. Other isomers weren't searched for, and may lie lower. Thresholds of attachment aren't checked against measurements."], "members": [{"member": "e⁻ + SiF3(NMe2) → SiF3⁻ + NMe2", "ωB97M-V": 2.03, "PBE0-D3(BJ)": 2.02, "r²SCAN-D4": 2.01, "B2GP-PLYP-D3(BJ)": 2.19, "CCSD(T)": 2.21}, {"member": "e⁻ + SiF(NMe2)3 → SiF(NMe2)2⁻ + NMe2", "ωB97M-V": 2.99, "PBE0-D3(BJ)": 2.93, "r²SCAN-D4": 2.81, "B2GP-PLYP-D3(BJ)": 3.11}, {"member": "e⁻ + Si(NMe2)4 → Si(NMe2)3⁻ + NMe2", "ωB97M-V": 3.18, "PBE0-D3(BJ)": 3.09, "r²SCAN-D4": 2.94, "B2GP-PLYP-D3(BJ)": 3.27}], "agreement": {"margin": 0.05, "all methods": {"on_each_member's_sign": {"agree": 3, "disagree": 0}, "on_each_pair's_order": {"agree": 3, "disagree": 0}}, "PBE0-D3(BJ) against ωB97M-V": {"on_each_member's_sign": {"agree": 3, "disagree": 0}, "on_each_pair's_order": {"agree": 3, "disagree": 0}, "mean_difference": -0.0533, "mean_absolute_difference_as_percent_of_the_mean_size": 2.0, "mean_absolute_difference_in_changes_between_members_as_percent_of_their_mean_size": 7.0}, "r²SCAN-D4 against ωB97M-V": {"on_each_member's_sign": {"agree": 3, "disagree": 0}, "on_each_pair's_order": {"agree": 3, "disagree": 0}, "mean_difference": -0.147, "mean_absolute_difference_as_percent_of_the_mean_size": 5.4, "mean_absolute_difference_in_changes_between_members_as_percent_of_their_mean_size": 19.1}, "B2GP-PLYP-D3(BJ) against ωB97M-V": {"on_each_member's_sign": {"agree": 3, "disagree": 0}, "on_each_pair's_order": {"agree": 3, "disagree": 0}, "mean_difference": 0.123, "mean_absolute_difference_as_percent_of_the_mean_size": 4.5, "mean_absolute_difference_in_changes_between_members_as_percent_of_their_mean_size": 6.1}}}]}